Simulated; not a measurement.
{"formula": "Na2PuBr6", "space_group": "Pnnm", "property": "magnetic ground state among collinear orders", "method": {"name": "r²SCAN+rVV10", "program": "dft", "known_error": "On compounds of Ce, Yb and the actinides in our tests, it told rightly whether a magnet has a net moment or is an antiferromagnet in 29 of 41, and gave moments to 30 of 43 that have no magnetic order."}, "notes": ["The moments are spins alone, and a site's is that within a sphere whose radius is about 0.4 of its atom's shortest bond.", "A label such as Br1 counts that element's sites, in the structure's order.", "The values with spin–orbit coupling rest on a further run, with no atom moved and the spins started along c. All the others leave it out. A small change in an actinide's spin doesn't show that the coupling matters little.", "A partly filled 5f shell has several states in r²SCAN, and a calculation can end in one that is up to 0.1 eV per atom above the lowest, with another gap and another ranking of the magnetic orders.", "The moments on plutonium are the spins alone, without the orbital moment, which opposes the spin and is usually as large or larger. The real moments on plutonium, and their order, may be quite different, or they may vanish.", "r²SCAN puts the filled 5f levels of plutonium too high and the empty ones too low, so the real gap may be much wider than r²SCAN's, as it was by 1.5 to 2 eV in our tests of three dioxides."], "caution": "Some of these results are doubtful; see the notes after them.", "values": {"magnetic_order": "ferromagnetic", "kind_of_order_is_decided_in_this_method": false, "net_moment_μB_per_formula_unit": 4.0, "magnetisation_T": 0.16, "site_moments_μB": {"Pu": 4.01, "Br1": -0.04, "Br2": -0.03}, "with_spin_orbit": {"sizes_of_spin_moments_μB": {"Pu": 3.81}, "net_spin_moment_μB_per_formula_unit": 3.86}, "without_it_on_the_same_k_points": {"sizes_of_spin_moments_μB": {"Pu": 4.01}, "net_spin_moment_μB_per_formula_unit": 4.0}, "list_of_orders": [{"order": "spins opposed in none of the Pu–Pu pairs at 6.46 Å, none at 7.31 Å and half at 7.80 Å", "energy_meV_per_magnetic_atom": -0.2}, {"order": "spins opposed in all of the Pu–Pu pairs at 6.46 Å, none at 7.31 Å and half at 7.80 Å", "energy_meV_per_magnetic_atom": -0.1}, {"order": "parallel spins", "energy_meV_per_magnetic_atom": 0}, {"order": "spins opposed in none of the Pu–Pu pairs at 6.46 Å, all at 7.31 Å and half at 7.80 Å", "energy_meV_per_magnetic_atom": 0.1}]}, "structure": {"cell": {"a": 6.462, "b": 7.314, "c": 12.168}, "sites": [["Na", "4e", 0, 0, 0.1745], ["Pu", "2c", 0, 0.5, 0], ["Br", "4g", 0.2404, 0.1878, 0], ["Br", "8h", 0.2438, 0.6692, 0.1567]], "relaxed_in": "r²SCAN+rVV10", "starting_structure": "a calculated one from the Alexandria database"}, "ground_state": {"method": "r²SCAN+rVV10", "program": "dft", "energy_above_hull_meV_per_atom": 0}, "notes_on_the_results": {"notes": ["By their coarse meshes of k-points, the list's energies can be several meV off.", "The lowest orders that were compared lie within 1 meV per magnetic atom of each other, so in this method the crystal would order only below about 10 K, if at all, unless other pairs of spins couple more strongly.", "The magnetic order is undecided, since the lowest states are too close to rank with confidence. One of them has opposed spins and no net moment, and the values are for another.", "This is the lowest state found from 11 collinear starts. The list's distances and energies, per Pu, are from rougher runs with fewer k-points, on the structure relaxed from parallel spins. With the two compared states relaxed and with the full k-points, the lowest of them no longer lies lower. In the rougher runs, an opposed order at +0.1 meV per Pu has a gap in r²SCAN+rVV10 that is 0.13 eV wider than parallel spins'. The list leaves out further states, from +0.3 up."]}}